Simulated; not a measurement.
{"material": "amorphous HfSiO₄", "defect": "interstitial Ag", "method": "These results are calculated by density functional theory, in the hybrid HSE06 unless a key names another functional. The film is modelled by 6 periodic cells, with no surface, which were chosen from 8 for a low energy, a wide gap and few dangling bonds. First the learned potential PET-MAD-S 1.6 quenched them from the melt at about 70 K/ps, with springs to keep hot anions from pairing. r²SCAN then aged each by keeping whichever of over 100 local disturbances lowered it, and r²SCAN+rVV10 relaxed it to zero stress. Plain r²SCAN then relaxed its atoms once more. Each site is a random hollow of a cell. The film only relaxes about the defect, and isn't melted or annealed with it, so an impurity that was there during growth may be bonded otherwise. The search can move the defect by a bond or more, and to another place at each charge. Our plane-wave PAW DFT code relaxed each charge at fixed volume and spin, first in r²SCAN (500 eV) from distorted starts and from the neighbouring charges' structures, and then in HSE06 (450 eV) from the best of those, and at some sites also from the bond that two holes make in the cell with nothing added, at Γ. Spin–orbit coupling and zero-point motion are left out. Charged cells have Kumagai and Oba's correction, and vertical levels that of Gake et al., both in our own code, with the film's dielectric constants from perturbation theory in r²SCAN, at Γ in one to three of its cells. A carrier that is trapped away from the defect gets a point charge of its own, even in a neutral cell. Where such a neutral has one pair and no spin, the defect's point charge is shifted by the dipole of the ions' moves. With a distant carrier the correction is rough, and can be off by more than the error stated below.", "known_error": "In our tests, mostly on vacancies, H and main-group guests in oxides and nitrides, a site's thermodynamic level in HSE06 moved by 0.05 eV in VASP at the same structures (root mean square), by 0.2 in a cell four times as large, and by 0.2 with 60% more starts, which moved a mean of six sites by 0.1. Most hardly moved, and a few by 1 eV or more. Those starts moved HSE06's vertical levels by 0.4 eV, and formation energies in both HSE06 and r²SCAN by 0.2, apart from two sites in Si₃N₄. Where we compared them, HSE06's gaps of such cells lay from about 1.5 eV under measured ones (SiO₂ and AlN) to about 1 over (Nb₂O₅), so whether a level near an edge is in a real film's gap isn't settled.", "check_against_measurements": "In HSE06, eleven vertical levels in amorphous oxides were 0.9 eV from measured absorption, photoemission and detrapping energies (root mean square), which misses our bar of 0.6, though an absorption also has the attraction that these leave out. The error in a change was 1.2 eV, against 2.1 for predicting none. HSE06's thermodynamic levels in two silicate glasses failed against redox potentials in melts: under 80% of pairs were in order, and changes were worse than predicting none. A melt compensates each charge and these cells don't, and the errors follow the defect's charge, by about 1 eV for each unit.", "definitions": "A level is the Fermi level at which two relaxed charges are equal in energy, whatever barrier lies between them. A vertical level keeps the atoms of its first charge, and has no attraction between electron and hole. Each method's edges are its own highest filled and lowest empty levels of the same cell with nothing added. They can be tail states, and they and the film's own traps can lie on the miscoordinated atoms that a fast quench leaves. U is the level at which a charge gains an electron less that at which it loses one. It is given only at sites where every carrier is on or beside the defect, and the spin on the Ag changes in both steps with no bond between anions made or broken, so its mean needn't be the difference of the mean levels. A carrier counts as spread if under about half of it lies in a sphere of 15 atoms' volume. So small a cell can't hold a shallow, hydrogen-like state. A state with no unpaired electron is spin-restricted. Each method has its own state of each charge, which is the lowest that it found before any correction, except that one with a spread carrier has to be 0.7 eV lower to count, and one with a carrier trapped elsewhere 0.5 eV. Charges that weren't tried can be lower, as the film itself can trap further carriers. A bond is any contact within 0.45 Å of the covalent radii's sum that no third atom bridges at over 80°. But two cations, or two anions, that have two N or O neighbours in common count as bonded only if they share a filled orbital near the gap. Formation energies have the Fermi level at the method's own valence edge, and exchange atoms with fcc Ag. They leave out what the glass itself gained, where undoing the defect shows a gain. If the Ag held all the change, its formal valence would be the charge. An atom's spin or share is that in its Voronoi cell. Where a state lists contacts between the film's cations, two that have an N or O neighbour in common appear only if they share a filled orbital near the gap. A real bond can be missing from that list.", "charges_tried": ["+3", "+2", "+1", "0", "−1"], "site": "4 of 6", "place_angstrom": [3.47, 5.47, 1.91], "the_host_cells_atoms_by_number_of_bonds_in_r2scan": {"Hf": {"5": 4, "6": 9, "7": 5}, "O": {"2": 37, "3": 33, "4": 2}, "Si": {"4": 18}}, "structure_before_relaxing_made_from_the_r2scan_host": {"lattice_angstrom": [[11.671, 0.136, -0.065], [0.136, 11.793, 0.113], [-0.066, 0.114, 11.023]], "positions_angstrom": {"Hf1": [11.41, 11.2, 8.56], "Hf2": [4.65, 9.94, 5.41], "Hf3": [6.62, 8.73, 2.95], "Hf4": [5.67, 0.86, 3.98], "Hf5": [9.27, 8.8, 1.05], "Hf6": [10.23, 3.2, 1.16], "Hf7": [3.83, 8.27, 1.97], "Hf8": [5.29, 6.45, 5.55], "Hf9": [5.61, 5.52, 9.22], "Hf10": [6.31, 8.98, 8.08], "Hf11": [10.28, 2.3, 8.36], "Hf12": [6.39, 11.01, 0.47], "Hf13": [8.24, 10.66, 5.15], "Hf14": [5.71, 2.35, 0.66], "Hf15": [7.97, 11.83, 8.65], "Hf16": [9.15, 7.39, 5.7], "Hf17": [7.79, 4.68, 6.71], "Hf18": [9.25, 2.15, 4.93], "O19": [7.54, 10.64, 6.95], "O20": [0.67, 1.09, 8.43], "O21": [11.48, 3.58, 7.49], "O22": [1.17, 6.86, 9.68], "O23": [1.81, 2.32, 6.34], "O24": [0.93, 4.69, 5.54], "O25": [10.71, 7.82, 8.32], "O26": [3.38, 10.98, 4.02], "O27": [9.76, 3.53, 10.1], "O28": [8.96, 8.13, 10.3], "O29": [9.8, 1.26, 1.34], "O30": [9.29, 5.88, 3.7], "O31": [0.27, 10.84, 6.74], "O32": [4.72, 10.29, 7.57], "O33": [9.98, 5.2, 1.3], "O34": [6.14, 0.87, 2.03], "O35": [3.28, 0.73, 7.89], "O36": [2.2, 9.01, 2.75], "O37": [5.1, 0.8, 10.74], "O38": [0.75, 9.47, 9.25], "O39": [7.55, 3.04, 0.27], "O40": [1.28, 7.79, 7.23], "O41": [2.63, 3.85, 2.88], "O42": [7.49, 4.55, 8.91], "O43": [5.82, 8.44, 6.19], "O44": [0.48, 3.04, 1.47], "O45": [7.77, 3.82, 4.8], "O46": [8.24, 8.19, 7.69], "O47": [6.71, 10.28, 9.63], "O48": [8.19, 11.91, 10.83], "O49": [2.85, 3.02, 0.34], "O50": [10.01, 11.86, 4.85], "O51": [3.21, 7.4, 0.32], "O52": [4.95, 3.49, 9.88], "O53": [6.02, 0.78, 8.04], "O54": [11.15, 2.63, 5.03], "O55": [9.58, 10.19, 8.83], "O56": [1.72, 5.28, 0.78], "O57": [2.62, 9.2, 5.48], "O58": [9.0, 2.96, 6.75], "O59": [11.02, 7.04, 5.2], "O60": [4.76, 8.36, 3.94], "O61": [8.16, 2.05, 8.95], "O62": [5.77, 5.23, 7.15], "O63": [3.35, 5.34, 9.81], "O64": [4.64, 2.51, 4.15], "O65": [10.49, 0.72, 9.95], "O66": [5.55, 7.44, 8.97], "O67": [5.17, 9.63, 1.46], "O68": [9.67, 0.57, 7.51], "O69": [6.45, 5.68, 0.0], "O70": [5.45, 6.95, 2.13], "O71": [7.2, 4.95, 2.42], "O72": [1.85, 6.92, 4.72], "O73": [10.32, 10.45, 0.78], "O74": [4.59, 5.15, 4.21], "O75": [0.56, 10.4, 4.23], "O76": [7.75, 9.99, 1.79], "O77": [9.26, 3.27, 3.03], "O78": [0.17, 5.55, 3.18], "O79": [9.28, 5.81, 6.89], "O80": [6.27, 10.54, 4.17], "O81": [7.31, 6.32, 5.37], "O82": [7.77, 7.42, 1.72], "O83": [2.49, 3.04, 8.75], "O84": [10.49, 7.73, 2.14], "O85": [10.0, 9.55, 5.61], "O86": [8.04, 8.71, 4.37], "O87": [7.51, 0.94, 4.7], "O88": [4.97, 3.69, 1.9], "O89": [4.8, 0.22, 5.76], "O90": [3.67, 6.99, 6.59], "Si91": [9.37, 8.56, 8.81], "Si92": [6.72, 6.18, 1.47], "Si93": [3.33, 3.66, 9.94], "Si94": [0.61, 7.98, 8.66], "Si95": [10.43, 6.18, 2.49], "Si96": [9.82, 11.92, 0.34], "Si97": [11.12, 10.73, 5.34], "Si98": [4.7, 0.16, 7.4], "Si99": [4.22, 3.85, 3.33], "Si100": [2.11, 9.98, 4.02], "Si101": [0.49, 3.26, 6.1], "Si102": [2.05, 1.76, 7.84], "Si103": [0.53, 5.99, 4.7], "Si104": [2.3, 6.34, 10.68], "Si105": [8.12, 3.38, 9.85], "Si106": [1.89, 3.8, 1.45], "Si107": [8.33, 4.56, 3.47], "Si108": [2.34, 7.66, 6.06], "Ag109": [3.47, 5.47, 1.91]}}, "gap_in_hse06_ev": 5.93, "gap_in_r2scan_ev": 4.77, "levels": [{"charges": "+3/+2", "above_valence_edge_in_hse06_ev": 0.63, "below_conduction_edge_in_hse06_ev": 5.31, "above_valence_edge_in_r2scan_ev": -0.31, "notes_on_hse06": ["Here a carrier lies mainly on the film's atoms beyond the defect's first neighbours at charge +3 and +2, in a trap that the film has anyway or that the defect made."]}, {"charges": "+2/+1", "above_valence_edge_in_hse06_ev": 0.67, "below_conduction_edge_in_hse06_ev": 5.26, "above_valence_edge_in_r2scan_ev": -0.08, "notes_on_hse06": ["Here a carrier lies mainly on the film's atoms beyond the defect's first neighbours at charge +2, in a trap that the film has anyway or that the defect made."]}, {"charges": "+1/0", "above_valence_edge_in_hse06_ev": 4.28, "below_conduction_edge_in_hse06_ev": 1.65, "above_valence_edge_in_r2scan_ev": 3.46}, {"charges": "0/−1", "above_valence_edge_in_hse06_ev": 3.42, "below_conduction_edge_in_hse06_ev": 2.52, "above_valence_edge_in_r2scan_ev": 2.62}, {"charges": "+1/−1", "above_valence_edge_in_hse06_ev": 3.85, "below_conduction_edge_in_hse06_ev": 2.08, "above_valence_edge_in_r2scan_ev": 3.04}], "vertical_levels": [{"from_charge": "+1", "to_charge": "0", "above_valence_edge_in_hse06_ev": 5.51, "below_conduction_edge_in_hse06_ev": 0.42}, {"from_charge": "0", "to_charge": "+1", "above_valence_edge_in_hse06_ev": 2.98, "below_conduction_edge_in_hse06_ev": 2.95}, {"from_charge": "0", "to_charge": "−1", "above_valence_edge_in_hse06_ev": 5.84, "below_conduction_edge_in_hse06_ev": 0.09}, {"from_charge": "−1", "to_charge": "0", "above_valence_edge_in_hse06_ev": 1.06, "below_conduction_edge_in_hse06_ev": 4.87}], "u_by_charge_in_hse06_ev": {"0": -0.87}, "states_in_hse06": [{"charge": "+3", "unpaired_electrons": 0, "carriers": "some trapped elsewhere in the film", "lowest_of_the_charges_tried_at_fermi_levels": "below 0.63 eV", "formation_energy_in_r2scan_ev": -0.07, "correction_included_in_hse06_ev": 2.24, "bonds_of_the_added_Ag": "O at 2.33, O at 2.42, O at 2.45, O at 2.46, Hf at 2.80 Å", "new_bonds_between_anions": ["O37–O53 at 1.46 Å"], "trapped_pairs": [{"what": "two holes, in a new bond", "mainly_on": [{"atom": "O37", "from_the_added_atom_angstrom": 7.3, "bonds": "O at 1.46, Hf at 2.21, Hf at 2.37 Å"}, {"atom": "O53", "from_the_added_atom_angstrom": 8.3, "bonds": "O at 1.46, Si at 1.72, Hf at 2.50 Å"}]}], "other_minima": [{"uncorrected_energy_over_this_in_hse06_ev": 0.47, "unpaired_electrons": 2}], "unpaired_electrons_tried_in_either_method": [0, 2], "starts": {"HSE06": 3, "r²SCAN": 22}, "largest_force_ev_per_angstrom": 0.01, "relaxed_positions_of_atoms_that_moved_over_0.15_angstrom": {"Hf2": [4.67, 9.78, 5.52], "Hf4": [5.4, 0.67, 3.92], "Hf7": [3.83, 8.43, 1.99], "Hf14": [5.44, 2.38, 0.53], "Hf15": [8.18, 11.71, 8.74], "Hf18": [9.15, 2.18, 4.8], "O19": [7.5, 10.81, 7.03], "O23": [1.65, 2.29, 6.28], "O26": [3.57, 11.21, 4.09], "O27": [9.59, 3.43, 10.14], "O32": [4.66, 10.19, 7.69], "O33": [10.27, 5.12, 1.3], "O34": [5.65, 0.72, 1.7], "O35": [3.1, 0.68, 7.88], "O36": [2.29, 9.38, 2.74], "O37": [5.27, 0.67, 10.05], "O39": [7.27, 2.93, 0.16], "O40": [1.47, 7.85, 7.37], "O41": [2.66, 3.64, 2.77], "O43": [6.1, 8.51, 6.16], "O44": [0.58, 2.73, 1.31], "O47": [6.84, 10.19, 9.68], "O49": [3.06, 2.87, 0.23], "O51": [3.07, 7.19, 0.64], "O52": [4.9, 3.46, 9.67], "O53": [5.66, 0.67, 8.65], "O54": [11.02, 2.81, 4.93], "O56": [1.69, 4.99, 0.68], "O57": [2.52, 9.48, 5.45], "O58": [8.87, 2.89, 6.68], "O59": [10.93, 7.11, 5.34], "O61": [8.05, 1.96, 8.88], "O72": [1.77, 7.05, 4.86], "O74": [4.43, 5.12, 4.18], "O75": [0.62, 10.76, 4.23], "O78": [0.25, 5.64, 3.34], "O79": [9.13, 5.83, 6.86], "O81": [7.25, 6.35, 5.2], "O87": [7.37, 0.88, 4.45], "O89": [4.95, 0.18, 5.98], "O90": [3.85, 7.6, 6.36], "Si93": [3.31, 3.67, 9.78], "Si98": [4.52, 0.04, 7.53], "Si100": [2.17, 10.34, 4.03], "Si103": [0.44, 6.07, 4.9], "Si105": [7.97, 3.28, 9.81], "Si106": [1.95, 3.52, 1.32], "Si108": [2.33, 7.95, 6.07], "Ag109": [2.59, 6.09, 2.9]}}, {"charge": "+2", "unpaired_electrons": 1, "carriers": "some trapped elsewhere in the film", "lowest_of_the_charges_tried_at_fermi_levels": "above 0.63 eV and below 0.67 eV", "formation_energy_in_r2scan_ev": -0.38, "correction_included_in_hse06_ev": 1.12, "bonds_of_the_added_Ag": "O at 2.35, O at 2.40, O at 2.50, O at 2.55 Å", "atoms_with_most_spin": [{"atom": "O79", "spin": 0.85, "from_the_added_atom_angstrom": 6.5, "bonds": "Hf at 2.04, Hf at 2.21 Å"}, {"atom": "O59", "spin": 0.1, "from_the_added_atom_angstrom": 4.4, "bonds": "Si at 1.58, Hf at 1.95 Å"}], "other_minima": [{"uncorrected_energy_over_this_in_hse06_ev": 2.87, "unpaired_electrons": 1}], "unpaired_electrons_tried_in_either_method": [1], "starts": {"HSE06": 3, "r²SCAN": 18}, "largest_force_ev_per_angstrom": 0.021, "relaxed_positions_of_atoms_that_moved_over_0.15_angstrom": {"Hf16": [8.95, 7.47, 5.89], "Hf17": [7.66, 4.55, 6.72], "O22": [0.96, 6.86, 10.05], "O24": [1.07, 4.6, 5.58], "O26": [3.32, 10.66, 3.89], "O31": [0.23, 10.63, 6.83], "O33": [10.12, 5.23, 1.34], "O36": [2.16, 8.55, 2.95], "O38": [0.65, 9.53, 9.59], "O40": [1.69, 7.93, 7.82], "O41": [2.63, 3.64, 2.94], "O43": [5.7, 8.34, 6.24], "O53": [6.06, 0.78, 7.88], "O56": [1.84, 5.25, 1.03], "O57": [2.65, 9.1, 5.61], "O59": [10.55, 6.36, 5.74], "O62": [5.69, 5.11, 7.12], "O63": [3.21, 5.34, 9.86], "O64": [4.8, 2.56, 4.21], "O72": [1.16, 7.17, 5.29], "O74": [4.48, 5.19, 4.1], "O75": [0.55, 10.19, 4.29], "O78": [0.07, 5.67, 3.47], "O79": [9.11, 5.83, 7.37], "O81": [7.33, 6.25, 5.55], "O85": [9.98, 9.4, 5.58], "O90": [3.48, 6.7, 6.41], "Si94": [0.61, 8.04, 9.0], "Si100": [2.06, 9.69, 4.1], "Si103": [0.24, 5.86, 5.08], "Si104": [2.25, 6.33, 10.83], "Si108": [2.24, 7.68, 6.36], "Ag109": [2.5, 6.21, 3.35]}}, {"charge": "+1", "unpaired_electrons": 0, "carriers": "on or beside the defect", "lowest_of_the_charges_tried_at_fermi_levels": "above 0.67 eV and below 3.85 eV", "formation_energy_in_r2scan_ev": -0.47, "correction_included_in_hse06_ev": 0.44, "bonds_of_the_added_Ag": "O at 2.28, O at 2.38, O at 2.44, O at 2.55, Hf at 2.81 Å", "unpaired_electrons_tried_in_either_method": [0, 2], "starts": {"HSE06": 1, "r²SCAN": 14}, "largest_force_ev_per_angstrom": 0.024, "relaxed_positions_of_atoms_that_moved_over_0.15_angstrom": {"Hf7": [3.88, 8.43, 1.88], "Hf16": [9.0, 7.39, 5.82], "O22": [1.08, 6.82, 9.85], "O36": [2.18, 8.84, 2.8], "O38": [0.69, 9.46, 9.41], "O40": [1.35, 7.83, 7.45], "O41": [2.61, 3.66, 2.89], "O56": [1.84, 5.25, 0.92], "O59": [10.85, 6.95, 5.43], "O72": [1.61, 7.01, 4.91], "O74": [4.45, 5.18, 4.14], "O78": [0.12, 5.6, 3.33], "O79": [9.14, 5.79, 7.0], "O90": [3.59, 6.86, 6.59], "Si94": [0.56, 7.97, 8.83], "Si103": [0.36, 5.98, 4.9], "Si108": [2.3, 7.68, 6.21], "Ag109": [2.61, 6.2, 3.03]}}, {"charge": "0", "unpaired_electrons": 1, "carriers": "on or beside the defect", "formation_energy_in_r2scan_ev": 2.99, "bonds_of_the_added_Ag": "O at 2.33, O at 2.48, O at 2.48, Hf at 2.71 Å", "atoms_with_most_spin": [{"atom": "Ag109", "spin": 0.38}, {"atom": "Hf7", "spin": 0.28, "from_the_added_atom_angstrom": 2.7, "bonds": "O at 1.97, O at 1.97, O at 2.06, O at 2.14, O at 2.37, Ag at 2.71 Å"}], "unpaired_electrons_tried_in_either_method": [1], "starts": {"HSE06": 1, "r²SCAN": 12}, "largest_force_ev_per_angstrom": 0.011, "relaxed_positions_of_atoms_that_moved_over_0.15_angstrom": {"Hf16": [8.95, 7.4, 5.84], "O36": [2.25, 9.21, 2.69], "O38": [0.68, 9.47, 9.42], "O40": [1.39, 7.98, 7.4], "O59": [10.79, 6.9, 5.45], "O72": [1.5, 7.13, 4.87], "O78": [0.11, 5.55, 3.36], "O79": [9.05, 5.8, 7.03], "O90": [3.57, 6.95, 6.46], "Si103": [0.34, 6.0, 4.91], "Ag109": [2.66, 6.17, 3.09]}}, {"charge": "−1", "unpaired_electrons": 0, "carriers": "on or beside the defect", "lowest_of_the_charges_tried_at_fermi_levels": "above 3.85 eV", "formation_energy_in_r2scan_ev": 5.61, "correction_included_in_hse06_ev": -0.1, "bonds_of_the_added_Ag": "O at 2.31, Si at 2.38, Hf at 2.92 Å", "unpaired_electrons_tried_in_either_method": [0], "starts": {"HSE06": 1, "r²SCAN": 22}, "largest_force_ev_per_angstrom": 0.029, "relaxed_positions_of_atoms_that_moved_over_0.15_angstrom": {"Hf6": [10.37, 3.02, 1.25], "Hf7": [3.82, 8.26, 1.8], "Hf14": [5.21, 2.2, 0.66], "Hf16": [9.03, 7.42, 5.8], "O22": [1.21, 7.03, 9.81], "O24": [0.85, 4.76, 5.7], "O27": [9.57, 3.41, 10.29], "O33": [10.24, 5.04, 1.32], "O34": [6.01, 0.74, 1.97], "O35": [3.32, 0.89, 7.89], "O37": [5.18, 0.66, 10.55], "O39": [7.13, 2.87, 0.22], "O42": [7.38, 4.4, 8.92], "O44": [0.58, 2.53, 1.65], "O49": [3.25, 1.75, 1.21], "O51": [3.51, 8.06, -0.17], "O52": [4.61, 3.61, 10.02], "O56": [2.18, 3.84, 0.2], "O59": [10.88, 7.03, 5.27], "O63": [3.36, 5.67, 9.74], "O64": [4.76, 2.57, 4.07], "O83": [2.37, 3.22, 8.74], "O88": [4.92, 3.87, 1.84], "Si93": [3.05, 4.03, 9.93], "Si103": [0.44, 6.03, 4.84], "Si104": [2.54, 6.85, 10.72], "Si105": [7.92, 3.25, 9.97], "Si106": [2.16, 2.87, 1.55], "Ag109": [1.98, 5.99, 1.87]}}]}